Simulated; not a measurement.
{"formula": "Cs2RaNb2O7", "space_group": "C2/m", "property": "refractive index and optical absorption", "method": {"name": "r²SCAN by independent particles, moved to HSE06's gap, without excitons, local fields, phonons or spin–orbit coupling", "program": "dft", "known_error": "In our tests on 54 crystals with direct gaps over 1.2 eV, it missed the refractive index measured below the gap by 3% on average, while Abbe numbers were about a quarter too high, and absorption near the edge was often only half the measured."}, "notes": ["The onsets share the error of HSE06's gap. In our tests on 25 oxides of early transition metals to which it gave 2 to 4 eV, HSE06 missed the measured gap, mostly an edge of absorption, by 0.4 eV on average, and was usually too wide.", "The remaining notes are on the crystal's structure and ground state.", "Nearly all the compounds of Ra from which the hull is built are copies of like elements' compounds, so a missing competing phase is likelier than usual.", "The gap in r²SCAN is typically 20 to 30% too narrow, by our tests."], "caution": "Some of these results are doubtful; see the notes after them.", "structure": {"cell": {"a": 5.858, "b": 5.838, "c": 12.284, "beta": 103.51}, "sites": [["Cs", "4i", 0.1933, 0, 0.3816], ["Ra", "2a", 0, 0, 0], ["Nb", "4i", 0.3872, 0, 0.8186], ["O", "2b", 0, 0.5, 0], ["O", "4i", 0.3417, 0, 0.6661], ["O", "8j", 0.1746, 0.2461, 0.8295]], "relaxed_in": "r²SCAN", "starting_structure": "a guess, made by putting other elements into another crystal's structure, with its cell estimated from like compounds, by learned potentials and a fit to DFT's volumes"}, "values": {"refractive_index_at_long_wavelengths": 2.04, "electronic_permittivity": 4.17, "refractive_index_at_589_nm": 2.1, "refractive_index_at_589_nm_by_polarisation": {"nearly perpendicular to the bc plane": 2.03, "along b": 2.1, "at 9° from c": 2.16}, "birefringence_at_long_wavelengths": 0.113, "birefringence_at_589_nm": 0.124, "abbe_number": 28, "onset_of_direct_absorption_at_1_per_μm_eV": 4.76, "onset_above_band_gap_eV": 1.1, "onset_of_direct_absorption_at_10_per_μm_eV": 4.98, "direct_absorption_at_589_nm_per_μm": 0, "efficiency_of_an_ideal_solar_cell_0.5_μm_thick_by_direct_absorption_percent": 0.0}, "ground_state": {"method": "r²SCAN", "program": "dft", "energy_above_hull_meV_per_atom": 6, "magnetic_order": "none"}, "notes_on_the_results": {"notes": ["Every transition is moved up by 0.98 eV, which makes the least direct gap 4.01 eV, as in HSE06. The band gap in HSE06 is 3.66 eV, and without phonons nothing is absorbed between the two.", "The transition across r²SCAN's least direct gap, at Γ, is forbidden or nearly so: its Kane energy 2|p|²/m is under 0.01 eV. The first transition at that point whose mean Kane energy is 1 eV or more lies 0.81 eV higher.", "Direct absorption that is under 1 per μm, but can still matter in a thick piece, begins at the least direct gap of 4.01 eV.", "Some polarisation reaches 1 per μm at 4.13 eV, and at 4.83 eV all of them do, a spread of 0.70 eV. The first polarisation lies along b and the last nearly perpendicular to the bc plane, 90° apart. In between, the strongest absorption falls back to 1.2 per μm, at 4.74 eV.", "Up to 11 eV, the mean ε₂, smoothed by 0.1 eV, has peaks of 6.4 at 6.5 eV, 2.3 at 7.6 eV and 4.4 at 9.5 eV.", "Spin–orbit coupling, which is left out, narrows the least direct gap by 0.17 eV, and may move the onsets by as much."]}, "run_times": {"this_property": ["HSE06 single point with band energies (12 atoms, 48 k-points, bands at 3 k-points): 21 s on 16 vCPUs (Intel Xeon).", "r²SCAN single point with independent-particle optics, 2 runs (12 atoms, 98 k-points): 43 s (1 k-point for the optics, 36 empty bands) and 18 min (57 empty bands, k·p interpolation between the k-points) on 4 vCPUs (Intel Xeon).", "Together these used 81 vCPU-minutes."]}}